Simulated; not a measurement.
{"material": "Pt(111) on GeO₂(110) (rutile structure)", "family": "metal films on oxides and halides", "design": {"metal": "Pt(111)", "substrate": "r-GeO2(110)"}, "interface": "Pt(111) on GeO₂(110) (rutile structure)", "metal_structure": "fcc", "model": "A clean film on a clean face, at 0 K. It is strained to a common cell with at least six of its atoms to a layer, and never to a smaller one or a multiple of that, even where the two lattices match, so it usually meets the face at many different sites. The work of adhesion is the work to part them, or twice the metal's surface energy if that is less. The contact angle follows from it by the Young–Dupré equation.", "method": "r²SCAN+rVV10 with PAW at 450 eV, in the DFT code. The learned potential PET-MAD searched for the face's reconstruction and the film's placing, and DFT relaxed the lowest that it found, with the ceramic's lower half held and the film's outer layers rigid. There is no dipole correction. The ceramic's surface energy is the mean for slabs of six and of seven layers, which give 1.44 and 1.45 J/m², by r²SCAN+rVV10, with its own PAW datasets and a smooth cutoff centred on 540 eV. Those two had every atom free, 0.05 eV of smearing and a dipole correction. Each material's crystal, the ceramic's surface energy, the metal's and an insulator's band edges were calculated once beforehand, and aren't among this design's timed runs. The crystals and edges are from the DFT code, and a surface energy whose method isn't given above is from the DFT code.", "check_against_measurements": {"summary": "The work of adhesion was compared with published wetting, mostly read at second hand (Harding 1970, Ogino 1973, Li 1992, Gladkikh 2015, and others). Nearly all is of liquid drops, whose works were divided by 0.78, the median ratio of the liquids' measured tensions to the calculated surface energies. On 46 pairs, changes were 0.73 J/m² off, against 0.84 for predicting none, but changes of substrate alone were no better than predicting none, and Fe, Co and Ni on silica came out about 1 J/m² too low. So the least change is supported only for a change of metal. A single contact angle, fitted to all pairs, does better, at 0.60. Pairs that reacted in the laboratory were left out, though some are allowed here, such as Ti on MgO. The angle was not scored, and the height and the barrier are unchecked. Three pairs that were found later, on Y₂O₃ and BaTiO₃, were missed by 0.4 to 0.6 J/m², and leave those figures nearly as they are. Only 16 of the listed crystals were compared, so the rest are unchecked, as are films of Sb, Bi and compounds.", "properties": {"work of adhesion": {"bar": "missed, with an error in a change of 0.73 J/m² where at most 0.45 was allowed, and 73% of signs right where 80% were needed", "least_change_taken_as_resolved": "0.8 J/m²"}}, "failed": {"a work of adhesion's change between two substrates": "an error in a change of 0.68 J/m², against a bar of 0.45 and 0.60 for predicting no change"}}, "known_limit": "The work to part is the strained film's, while the metal's surface energy is the unstrained one. The contact angle, the cap on the work of adhesion and any interface energy therefore mix the two, and may be biased where the strain changes the film's area by over 5%, as it does in this cell. The size of that bias wasn't calculated.", "warnings": ["A barrier below about 1 eV may be no barrier at all, since r²SCAN's Fermi level stops near its own conduction edge, which lies up to 0.8 eV below HSE06's."], "caution": "Some of these results are doubtful; see the notes after them.", "work_of_adhesion_J_per_m2": 0.83, "work_to_part_J_per_m2": 0.83, "work_to_part_before_sides_relax_J_per_m2": 1.86, "work_to_part_by_PET_MAD_J_per_m2": 0.3, "given_back_as_sides_relax_J_per_m2": {"film": 0.34, "ceramic": 0.69}, "contact_angle_degrees": 127, "metal_surface_energy_J_per_m2": 2.1, "ceramic_surface_energy_mean_of_both_faces_J_per_m2": 1.44, "first_layer_above_highest_ceramic_atom_angstrom": 2.15, "first_layer_to_nearest_ceramic_atom": {"Pt–O": {"least_angstrom": 2.15, "mean_angstrom": 2.85, "film_atoms": 12, "film_atoms_near_the_least": 2, "near_means_within_angstrom": 0.35}, "Pt–Ge": {"least_angstrom": 2.4, "mean_angstrom": 3.53, "film_atoms": 12, "film_atoms_near_the_least": 1, "near_means_within_angstrom": 0.35}}, "in_the_top_angstrom_of_a_cell_of_the_bare_face": "1 O", "area_angstrom2": 71.4, "film_principal_strains": [-0.0437, -0.0681], "angle_as_laid_between_film_shortest_in_plane_bond_and_face_shortest_repeat_degrees": 23.4, "k_mesh": [4, 3, 1], "electron_barrier_with_HSE06_edges_eV": 0.94, "ceramic_HSE06_gap_on_its_mesh_eV": 3.82, "barrier_range_over_the_middle_atoms_eV": 2.46, "barrier_definition": "The bulk's HSE06 conduction edge, lined up on the electrostatic potential at the slab's middle atoms, less the slab's r²SCAN+rVV10 Fermi level. The range is the span of those atoms' line-ups. That span is between single sites of a thin, relaxed slab, and isn't the mean's error. In 173 test designs the innermost atoms alone moved the mean by at most about 0.25 eV.", "bulk_HSE06_and_r2SCAN_edges_seconds_on_16_CPUs": 10, "structure_relaxed_by_PET_MAD": {"cell_angstrom": [[-6.219, 2.869, 0.0], [-6.219, -8.606, 0.0], [0.0, 0.0, 29.552]], "elements": ["O", "O", "O", "O", "Ge", "Ge", "Ge", "Ge", "O", "O", "O", "O", "O", "O", "O", "O", "Ge", "Ge", "Ge", "Ge", "O", "O", "O", "O", "O", "O", "O", "O", "Ge", "Ge", "Ge", "Ge", "O", "O", "O", "O", "O", "O", "O", "O", "Ge", "Ge", "Ge", "Ge", "O", "O", "O", "O", "O", "O", "O", "O", "Ge", "Ge", "Ge", "Ge", "O", "O", "O", "O", "O", "O", "O", "O", "Ge", "Ge", "Ge", "Ge", "O", "O", "O", "O", "Pt", "Pt", "Pt", "Pt", "Pt", "Pt", "Pt", "Pt", "Pt", "Pt", "Pt", "Pt", "Pt", "Pt", "Pt", "Pt", "Pt", "Pt", "Pt", "Pt", "Pt", "Pt", "Pt", "Pt", "Pt", "Pt", "Pt", "Pt", "Pt", "Pt", "Pt", "Pt", "Pt", "Pt", "Pt", "Pt", "Pt", "Pt", "Pt", "Pt", "Pt", "Pt", "Pt", "Pt", "Pt", "Pt", "Pt", "Pt"], "positions_angstrom": [[-9.328, -5.738, 5.5], [-9.328, -2.87, 5.5], [-3.109, -0.001, 5.5], [-3.109, -2.87, 5.5], [-9.328, -4.304, 6.576], [-9.328, -1.435, 6.576], [-3.109, 1.434, 6.576], [-3.109, -1.435, 6.576], [-11.286, -4.303, 6.584], [-5.066, -4.303, 6.584], [-5.066, 1.434, 6.584], [-5.066, -1.435, 6.584], [-7.372, -4.303, 6.583], [-7.372, -1.435, 6.583], [-7.372, -7.172, 6.583], [-1.152, -1.435, 6.583], [-6.219, -5.738, 6.834], [-6.219, -2.869, 6.834], [-6.219, 2.868, 6.834], [-6.219, -0.0, 6.834], [-9.329, -5.738, 7.942], [-9.329, -2.869, 7.942], [-3.11, -0.0, 7.942], [-3.11, -2.869, 7.942], [-6.219, -5.737, 8.642], [-6.219, -2.869, 8.642], [-6.219, 2.868, 8.642], [-6.219, -0.0, 8.642], [-6.219, -4.303, 9.844], [-6.219, -1.434, 9.844], [-6.219, -7.172, 9.844], [-6.219, 1.434, 9.844], [-8.12, -4.303, 9.844], [-8.12, -1.434, 9.844], [-8.12, -7.172, 9.844], [-1.901, -1.434, 9.844], [-10.537, -4.303, 9.844], [-4.318, -4.303, 9.844], [-4.318, 1.434, 9.844], [-4.318, -1.434, 9.844], [-9.329, -5.737, 9.844], [-9.329, -2.869, 9.844], [-3.11, -0.0, 9.844], [-3.11, -2.869, 9.844], [-6.22, -5.712, 11.045], [-6.218, -2.867, 11.057], [-6.218, 2.869, 11.021], [-6.217, -0.024, 11.048], [-9.31, -5.715, 11.804], [-9.327, -2.85, 11.771], [-3.127, -0.019, 11.809], [-3.108, -2.881, 11.775], [-9.359, -4.25, 13.062], [-9.327, -1.429, 13.106], [-3.106, 1.437, 13.007], [-3.075, -1.478, 13.072], [-11.274, -4.258, 13.132], [-5.071, -4.303, 13.128], [-5.03, 1.403, 13.141], [-5.047, -1.432, 13.133], [-7.387, -4.296, 13.128], [-7.363, -1.427, 13.132], [-7.402, -7.132, 13.137], [-1.157, -1.472, 13.145], [-6.236, -5.754, 12.834], [-6.217, -2.865, 12.867], [-6.213, 2.873, 13.621], [-6.199, 0.024, 12.838], [-9.339, -5.735, 14.207], [-9.304, -2.857, 14.222], [-3.089, 0.012, 14.218], [-3.132, -2.872, 14.228], [-7.753, 0.756, 16.833], [-11.36, 3.42, 16.862], [-8.797, 3.094, 16.215], [-9.305, -1.396, 16.96], [-12.936, 1.242, 16.869], [-10.354, 0.998, 16.89], [-10.856, -3.54, 16.804], [-14.475, -0.922, 16.875], [-11.894, -1.168, 16.869], [-12.419, -5.703, 16.021], [-16.036, -3.014, 16.208], [-13.463, -3.33, 16.819], [-9.013, 1.006, 19.359], [-6.424, 0.841, 19.357], [-10.047, 3.395, 19.353], [-10.591, -1.204, 19.39], [-7.98, -1.412, 19.387], [-11.61, 1.242, 19.354], [-12.158, -3.483, 19.381], [-9.559, -3.619, 19.358], [-13.177, -0.988, 19.351], [-13.776, -5.488, 18.518], [-11.032, -5.759, 18.515], [-14.748, -3.137, 19.34], [-10.288, 1.294, 21.786], [-7.697, 1.055, 21.786], [-5.106, 0.816, 21.786], [-11.843, -0.858, 21.786], [-9.252, -1.096, 21.786], [-6.66, -1.336, 21.786], [-13.398, -3.009, 21.786], [-10.807, -3.248, 21.786], [-8.215, -3.487, 21.786], [-14.953, -5.16, 21.786], [-12.361, -5.4, 21.786], [-9.77, -5.638, 21.786], [-7.87, -0.459, 24.052], [-11.498, 2.17, 24.052], [-8.906, 1.932, 24.052], [-9.424, -2.61, 24.052], [-13.052, 0.019, 24.052], [-10.461, -0.22, 24.052], [-10.979, -4.762, 24.052], [-14.607, -2.132, 24.052], [-12.016, -2.372, 24.052], [-12.534, -6.913, 24.052], [-16.162, -4.284, 24.052], [-13.571, -4.523, 24.052]]}, "structure_relaxed_by_DFT": {"cell_angstrom": [[-6.219, 2.869, 0.0], [-6.219, -8.606, 0.0], [0.0, 0.0, 29.552]], "elements": ["O", "O", "O", "O", "Ge", "Ge", "Ge", "Ge", "O", "O", "O", "O", "O", "O", "O", "O", "Ge", "Ge", "Ge", "Ge", "O", "O", "O", "O", "O", "O", "O", "O", "Ge", "Ge", "Ge", "Ge", "O", "O", "O", "O", "O", "O", "O", "O", "Ge", "Ge", "Ge", "Ge", "O", "O", "O", "O", "O", "O", "O", "O", "Ge", "Ge", "Ge", "Ge", "O", "O", "O", "O", "O", "O", "O", "O", "Ge", "Ge", "Ge", "Ge", "O", "O", "O", "O", "Pt", "Pt", "Pt", "Pt", "Pt", "Pt", "Pt", "Pt", "Pt", "Pt", "Pt", "Pt", "Pt", "Pt", "Pt", "Pt", "Pt", "Pt", "Pt", "Pt", "Pt", "Pt", "Pt", "Pt", "Pt", "Pt", "Pt", "Pt", "Pt", "Pt", "Pt", "Pt", "Pt", "Pt", "Pt", "Pt", "Pt", "Pt", "Pt", "Pt", "Pt", "Pt", "Pt", "Pt", "Pt", "Pt", "Pt", "Pt"], "positions_angstrom": [[-9.328, -5.738, 5.5], [-9.328, -2.87, 5.5], [-3.109, -0.001, 5.5], [-3.109, -2.87, 5.5], [-9.328, -4.304, 6.576], [-9.328, -1.435, 6.576], [-3.109, 1.434, 6.576], [-3.109, -1.435, 6.576], [-11.286, -4.303, 6.584], [-5.066, -4.303, 6.584], [-5.066, 1.434, 6.584], [-5.066, -1.435, 6.584], [-7.372, -4.303, 6.583], [-7.372, -1.435, 6.583], [-7.372, -7.172, 6.583], [-1.152, -1.435, 6.583], [-6.219, -5.738, 6.834], [-6.219, -2.869, 6.834], [-6.219, 2.868, 6.834], [-6.219, -0.0, 6.834], [-9.329, -5.738, 7.942], [-9.329, -2.869, 7.942], [-3.11, -0.0, 7.942], [-3.11, -2.869, 7.942], [-6.219, -5.737, 8.642], [-6.219, -2.869, 8.642], [-6.219, 2.868, 8.642], [-6.219, -0.0, 8.642], [-6.219, -4.303, 9.844], [-6.219, -1.434, 9.844], [-6.219, -7.172, 9.844], [-6.219, 1.434, 9.844], [-8.12, -4.303, 9.844], [-8.12, -1.434, 9.844], [-8.12, -7.172, 9.844], [-1.901, -1.434, 9.844], [-10.537, -4.303, 9.844], [-4.318, -4.303, 9.844], [-4.318, 1.434, 9.844], [-4.318, -1.434, 9.844], [-9.329, -5.737, 9.844], [-9.329, -2.869, 9.844], [-3.11, 0.0, 9.844], [-3.11, -2.869, 9.844], [-6.221, -5.716, 11.038], [-6.219, -2.868, 11.059], [-6.22, 2.869, 11.025], [-6.219, -0.019, 11.039], [-9.311, -5.723, 11.774], [-9.331, -2.857, 11.748], [-3.127, -0.011, 11.776], [-3.108, -2.876, 11.749], [-9.366, -4.281, 13.024], [-9.331, -1.431, 13.04], [-3.11, 1.438, 13.002], [-3.073, -1.449, 13.027], [-11.274, -4.264, 13.084], [-5.062, -4.308, 13.083], [-5.028, 1.403, 13.092], [-5.038, -1.429, 13.088], [-7.402, -4.301, 13.088], [-7.381, -1.424, 13.078], [-7.411, -7.136, 13.09], [-1.165, -1.467, 13.094], [-6.242, -5.752, 12.841], [-6.22, -2.865, 12.893], [-6.216, 2.873, 13.547], [-6.2, 0.021, 12.841], [-9.396, -5.741, 14.177], [-9.309, -2.868, 14.171], [-3.044, 0.015, 14.181], [-3.136, -2.864, 14.172], [-7.754, 0.732, 16.41], [-11.406, 3.369, 16.344], [-8.8, 3.113, 16.266], [-9.31, -1.404, 16.545], [-12.945, 1.227, 16.286], [-10.373, 0.963, 16.448], [-10.87, -3.538, 16.404], [-14.47, -0.904, 16.45], [-11.899, -1.166, 16.314], [-12.422, -5.707, 15.946], [-16.044, -3.05, 16.272], [-13.439, -3.31, 16.33], [-9.021, 0.954, 18.863], [-6.43, 0.722, 18.829], [-10.058, 3.343, 18.811], [-10.6, -1.21, 18.877], [-7.978, -1.443, 18.871], [-11.621, 1.193, 18.817], [-12.156, -3.375, 18.832], [-9.561, -3.608, 18.867], [-13.179, -0.975, 18.825], [-13.692, -5.501, 18.594], [-11.116, -5.752, 18.614], [-14.75, -3.126, 18.811], [-10.284, 1.23, 21.258], [-7.692, 0.991, 21.258], [-5.101, 0.752, 21.258], [-11.838, -0.921, 21.258], [-9.247, -1.16, 21.258], [-6.656, -1.399, 21.258], [-13.393, -3.073, 21.258], [-10.802, -3.312, 21.258], [-8.21, -3.551, 21.258], [-14.948, -5.224, 21.258], [-12.357, -5.463, 21.258], [-9.765, -5.702, 21.258], [-7.865, -0.523, 23.524], [-11.493, 2.107, 23.524], [-8.901, 1.868, 23.524], [-9.42, -2.674, 23.524], [-13.048, -0.045, 23.524], [-10.456, -0.284, 23.524], [-10.974, -4.826, 23.524], [-14.602, -2.196, 23.524], [-12.011, -2.435, 23.524], [-12.529, -6.977, 23.524], [-16.157, -4.348, 23.524], [-13.566, -4.587, 23.524]]}, "notes_on_the_results": {"warnings": ["Relaxed from where they part, the two sides would give 1.07 J/m². The work to part is less, since a side lies lower when it's relaxed as it was first made.", "The film lies on a thinner slab than the surface energy is for, and wasn't tried on a thicker one."]}, "run_times": ["search of a film's placings with PET-MAD (120 atoms): 155 s on 16 vCPUs (AMD EPYC).", "r²SCAN+rVV10 relaxation of a slab, 5 runs (48 to 120 atoms): 43 to 909 s each on 16 vCPUs (AMD EPYC, Intel Xeon).", "r²SCAN+rVV10 levels of a slab (120 atoms): 119 s on 16 vCPUs (AMD EPYC)."]}